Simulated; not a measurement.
{"material": "AlN with Zn on 16.7% of the cation sites and Ti on 16.7% of the cation sites, as a (0001) film at +3% biaxial strain", "series": ["AlN with 8 X on cation sites and 8 Ti on cation sites, in a cell of 48 formula units, as a film at +3% strain: the element X changes", "AlN with n Zn on cation sites and n Ti on cation sites, in a cell of 48 formula units, as a film at +3% strain: the number n changes", "AlN with 8 Zn on cation sites and 8 Ti on cation sites, in a cell of 48 formula units, as a film: the strain changes", "AlN with 8 Zn on cation sites and 8 X on cation sites, in a cell of 48 formula units, as a film at +3% strain: the element X changes"], "method": "Plane-wave PAW DFT in our DFT code, with static nuclei, in a neutral periodic cell of 48 formula units, Al32Zn8Ti8N48. Structures were searched with the learned potential PET-MAD, which also proposed the steps, and relaxed on r²SCAN+rVV10's forces at the k-point (¼, ¼, ¼). Values in r²SCAN, PBEsol and LDA are each relaxed again in that functional, on its own lattice, and HSE06's are single points on the r²SCAN+rVV10 structures. Energies, gaps and charges are taken on four k-points that include Γ, after a search for lower electronic states, which also tries spin in the main method, and in the others if the gap is narrow. A gap is between the last filled and the first empty level there, a defect's included. The smooth cutoff is centred at 570 eV, or 510 eV in HSE06. The film is a bulk cell with no surfaces, whose plane is held at this strain from the same composition's stress-free wurtzite phase (positive is tensile). Its height is free. The cations are in one fixed quasi-random arrangement. VASP 6.6.1 repeated the r²SCAN+rVV10 points at (¼, ¼, ¼) and 600 eV. Coordinations are Hoppe's effective ones, with their weighted bond lengths. The layered structure is the wurtzite's own cell, relaxed with each column's mean buckling held at zero, so it needn't be a minimum. Two cells' levels are lined up by the mean electrostatic potential at their N atoms. There is no vibrational, surface or interface energy.", "known_errors": ["The checks against measurements give mean differences, for r²SCAN+rVV10 unless another method is named. Our marks were set beforehand. A value's is in brackets, and changes between compositions or stresses have to be within 50% of their size, with 80% going the right way.", "The lattice constant a, against AlScN and GaScN films: 0.8% off on 13 values (mark 1%); the changes are 31% off; 9 of 9 go the right way. This met our marks.", "The ratio c/a, against AlScN, AlBN, GaScN and ZnMgO films: 0.9% off on 20 values (mark 1.5%); the changes are 33% off; 12 of 12 go the right way. This met our marks.", "The HSE06 gap, against AlScN, AlBN, AlYN and ZnMgO films: 12% off on 13 values (mark 10%); the changes are 39% off; 7 of 8 go the right way. This missed our marks.", "The dopant's share past which rock salt is lower than wurtzite, against where it first appears in films: 33% off on 4 values (mark 25%). This missed our marks. It's 49% against 35 to 40% in AlScN, 37% against 58% in ZnMgO, and 19% against 30% in AlCrN.", "Other dopants weren't checked, nor the effects of vacancies or strain.", "VASP's r²SCAN+rVV10 differs by 1% on 7 energies (of 339 meV per formula unit on average).", "In undoped crystals, on 33 energies (of 350 meV per formula unit on average), the differences from the RPA are 3% for r²SCAN+rVV10, 5% for r²SCAN, 9% for PBEsol, 6% for LDA and 4% for HSE06.", "A doped cell's stress-free phases are searched twice, the second time harder. So a lower form may remain.", "Another quasi-random arrangement of the dopants changed 36 energies between phases by 5% on average, and 27 meV per formula unit at most."], "energy_over_the_wurtzite_phase_meV_per_formula_unit": {"layered hexagonal (held flat)": {"r²SCAN+rVV10": 141.9, "r²SCAN": 151.8, "PBEsol": 114.8, "LDA": 109.9, "HSE06": 148.3, "r²SCAN+rVV10 in VASP": 138.4, "methods_agree_on_the_sign": "yes"}}, "lowest_of_these": {"r²SCAN+rVV10": "wurtzite", "r²SCAN": "wurtzite", "PBEsol": "wurtzite", "LDA": "wurtzite", "HSE06": "wurtzite", "r²SCAN+rVV10 in VASP": "wurtzite"}, "changes": {"from": "AlN with Zn on 16.7% of the cation sites and Ti on 16.7% of the cation sites, as a (0001) film at 0% biaxial strain", "the layered hexagonal (held flat) phase's energy over the wurtzite phase's, in meV per formula unit": {"r²SCAN+rVV10": -186.0, "r²SCAN": -182.7, "PBEsol": -178.5, "LDA": -186.5, "HSE06": -183.2, "methods_agree_on_the_sign": "yes"}, "the wurtzite phase's gap, in eV": {"r²SCAN+rVV10": -0.02, "r²SCAN": -0.01, "PBEsol": -0.03, "LDA": -0.06, "HSE06": 0.02, "methods_agree_on_the_sign": "too close to tell"}, "the wurtzite phase's last filled and first empty levels, in eV": {"HSE06": [0.06, 0.08]}}, "phases": {"wurtzite": {"search": "PET-MAD relaxed 17 starts, of which 17 kept this phase, and r²SCAN+rVV10 refined 1.", "r²SCAN+rVV10": {"a_A": 3.259, "c_A": 4.89, "c_over_a": 1.501, "mean_u": 0.3955, "least_and_most_buckling_of_a_column_A": [0.36, 0.59], "volume_per_cation_site_A3": 22.49, "by_element": {"Al": {"coordination": 3.9, "bond_A": 1.914, "bader_charge_e": 2.5}, "Zn": {"coordination": 3.9, "bond_A": 2.052, "bader_charge_e": 1.11}, "Ti": {"coordination": 3.9, "bond_A": 1.941, "bader_charge_e": 2.05}, "N": {"coordination": 3.9, "bond_A": 1.935, "bader_charge_e": -2.19}}, "mean_stress_in_the_plane_GPa": 10.1}, "r²SCAN": {"a_A": 3.263, "c_A": 4.905}, "PBEsol": {"a_A": 3.263, "c_A": 4.878}, "LDA": {"a_A": 3.237, "c_A": 4.829}, "gap_eV": {"r²SCAN+rVV10": 1.55, "r²SCAN": 1.57, "PBEsol": 1.32, "LDA": 1.26, "HSE06": 2.51}}, "layered hexagonal (held flat)": {"r²SCAN+rVV10": {"a_A": 3.259, "c_A": 4.356, "c_over_a": 1.337, "mean_u": 0.5, "least_and_most_buckling_of_a_column_A": [0.0, 0.0], "volume_per_cation_site_A3": 20.03, "by_element": {"Al": {"coordination": 4.1, "bond_A": 1.901, "bader_charge_e": 2.52}, "Zn": {"coordination": 4.1, "bond_A": 2.012, "bader_charge_e": 1.15}, "Ti": {"coordination": 4.3, "bond_A": 1.946, "bader_charge_e": 2.05}, "N": {"coordination": 4.1, "bond_A": 1.923, "bader_charge_e": -2.21}}, "mean_stress_in_the_plane_GPa": -11.2}, "r²SCAN": {"a_A": 3.263, "c_A": 4.368}, "PBEsol": {"a_A": 3.263, "c_A": 4.354}, "LDA": {"a_A": 3.237, "c_A": 4.31}, "gap_eV": {"r²SCAN+rVV10": 0.34, "r²SCAN": 0.37, "PBEsol": 0.16, "LDA": 0.11, "HSE06": 1.25}, "last_filled_and_first_empty_levels'_shifts_from_the_wurtzite_phase_eV": {"HSE06": [0.8, -0.46]}}}, "r²SCAN+rVV10_structure_of_the_wurtzite_phase": {"cell_A": [[9.776, 0.0, 0.0], [0.0, 11.288, 0.0], [0.0, 0.0, 9.781]], "fractional_positions": {"Al": "0.9957 0.0026 0.0008; 0.1653 0.2457 0.0024; 0.0031 0.1633 0.2524; 0.9950 0.0024 0.5040; 0.1662 0.2471 0.5055; 0.9995 0.1678 0.7509; 0.1644 0.4124 0.7466; 0.9957 0.6703 0.2539; 0.1651 0.9248 0.2515; 0.9983 0.4986 0.5079; 0.9920 0.6679 0.7460; 0.1649 0.9235 0.7499; 0.3309 0.1647 0.2514; 0.5017 0.4093 0.2502; 0.5011 0.2464 0.5070; 0.3341 0.4982 0.0028; 0.5037 0.7513 0.9944; 0.5016 0.9253 0.2554; 0.5069 0.7556 0.5031; 0.5009 0.9159 0.7520; 0.8341 0.2446 0.9978; 0.6651 0.1625 0.2525; 0.6676 0.9997 0.5008; 0.8331 0.2448 0.5029; 0.6678 0.1637 0.7493; 0.8307 0.4139 0.7492; 0.6627 0.4990 0.9957; 0.8322 0.9236 0.2544; 0.6679 0.4992 0.5043; 0.8313 0.7548 0.5012; 0.6691 0.6671 0.7533; 0.8330 0.9201 0.7524", "Zn": "0.1671 0.4080 0.2528; 0.3404 0.9978 0.0002; 0.3414 0.0057 0.5037; 0.3337 0.1609 0.7481; 0.5046 0.4132 0.7471; 0.3385 0.6706 0.7480; 0.6672 0.9962 0.0004; 0.8254 0.7588 0.9979", "Ti": "0.0007 0.4991 0.9914; 0.1638 0.7542 0.9936; 0.1638 0.7543 0.5009; 0.4985 0.2494 0.9906; 0.3358 0.6677 0.2354; 0.3322 0.4966 0.4991; 0.8352 0.4127 0.2456; 0.6711 0.6685 0.2434", "N": "0.9985 0.0011 0.1968; 0.1635 0.2396 0.1941; 0.9984 0.1664 0.4459; 0.1607 0.4180 0.4584; 0.9993 0.0041 0.6958; 0.1540 0.2539 0.6961; 0.9993 0.1684 0.9465; 0.1700 0.4157 0.9467; 0.9916 0.5091 0.1900; 0.1590 0.7528 0.1979; 0.9955 0.6628 0.4488; 0.1482 0.9110 0.4439; 0.9966 0.5001 0.7034; 0.1521 0.7556 0.6948; 0.0045 0.6614 0.9415; 0.1543 0.9143 0.9459; 0.3325 0.9986 0.2122; 0.5024 0.2478 0.1960; 0.3331 0.1821 0.4433; 0.5070 0.4152 0.4450; 0.3324 0.9855 0.7042; 0.5111 0.2437 0.6956; 0.3314 0.1752 0.9586; 0.4973 0.4211 0.9601; 0.3445 0.5019 0.2010; 0.5039 0.7543 0.1965; 0.3385 0.6709 0.4385; 0.5138 0.9110 0.4444; 0.3225 0.4973 0.6881; 0.5130 0.7506 0.6927; 0.3332 0.6658 0.9705; 0.5025 0.9050 0.9419; 0.6679 0.0016 0.2095; 0.8344 0.2468 0.1959; 0.6687 0.1676 0.4460; 0.8354 0.4154 0.4432; 0.6689 0.0004 0.6945; 0.8340 0.2509 0.6964; 0.6708 0.1752 0.9435; 0.8300 0.4140 0.9498; 0.6671 0.4950 0.1963; 0.8347 0.7544 0.2116; 0.6687 0.6641 0.4406; 0.8346 0.9178 0.4491; 0.6806 0.5063 0.6940; 0.8320 0.7515 0.6950; 0.6586 0.6588 0.9496; 0.8440 0.9227 0.9408"}}, "run_times": ["one phase's search with PET-MAD, and its r²SCAN+rVV10 relaxations in our DFT code, 2 runs (96 atoms): 131 to 194 s each on 8 vCPUs (AMD EPYC).", "one phase's r²SCAN+rVV10 relaxations in our DFT code as a clamped film, with starts and steps from PET-MAD (96 atoms): 123 s on 8 vCPUs (Intel Xeon).", "one route's r²SCAN+rVV10 relaxations and elastic bands in our DFT code, with starts and steps from PET-MAD (96 atoms): 621 s on 8 vCPUs (AMD EPYC 9755).", "r²SCAN+rVV10 single points in our DFT code, with a search for lower electronic states and Bader charges (96 atoms): 921 s on 8 vCPUs (AMD EPYC 9755).", "the phases, bands and saddle relaxed again in r²SCAN, in our DFT code, with steps from PET-MAD (96 atoms): 615 s on 8 vCPUs (AMD EPYC 9755).", "r²SCAN single points in our DFT code, with a search for lower electronic states (96 atoms): 589 s on 8 vCPUs (AMD EPYC 9755).", "the phases, bands and saddle relaxed again in PBEsol, in our DFT code, with steps from PET-MAD (96 atoms): 341 s on 8 vCPUs (AMD EPYC 9755).", "PBEsol single points in our DFT code, with a search for lower electronic states (96 atoms): 252 s on 8 vCPUs (AMD EPYC 9755).", "the phases, bands and saddle relaxed again in LDA, in our DFT code, with steps from PET-MAD (96 atoms): 358 s on 8 vCPUs (AMD EPYC 9755).", "LDA single points in our DFT code, with a search for lower electronic states (96 atoms): 205 s on 8 vCPUs (AMD EPYC 9755).", "HSE06 single points in our DFT code, with a search for lower electronic states (96 atoms): 73 s on one H100."]}